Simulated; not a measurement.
{"title": "First ligand exchange, on AlN(10-10), with one NH₂ on each top Al and one H on each top N: Ta(NMe₂)₅ binds at N–H and loses NMe₂ as HNMe₂", "sort": "first ligand exchange", "process": "Steps of this sort occur in a precursor's half-cycle of atomic layer deposition. These molecules and this surface are one of many combinations that were calculated for comparison, and need not be a working process.", "equation": "N–H* + Ta(NMe₂)₅ → N–Ta(NMe₂)₄* + HNMe₂", "notation": "A star marks what is bound to the surface. NMe₂ is dimethylamido.", "surface": "AlN(10-10), with one NH₂ on each top Al and one H on each top N", "molecules": ["Ta(NMe₂)₅, pentakis(dimethylamido)tantalum (PDMAT)", "HNMe₂, dimethylamine"], "series": [{"series": "on several surfaces: Ta(NMe₂)₅ binds at X–H and loses NMe₂ as HNMe₂", "what_changes": "the surface", "here": "AlN(10-10), with one NH₂ on each top Al and one H on each top N"}], "method": {"slab": "The slab was cut from the bulk crystal, with 4 bilayers and the same ending on its back. That and the lowest 2 bilayers are held. The best arrangements from annealing with the learned potential PET-MAD-S were at most 0.01 eV lower in DFT. The cell has r²SCAN+rVV10's own lattice constants. For this record DFT relaxed all but the 72 held atoms of the slab's 144 (Al₄₈N₆₀H₃₆), in a periodic cell of 10.56 by 9.95 Å at 118° (0.93 nm²) that is 32.5 Å high. Any DFT that went into making the slab beforehand, as for its lattice constants, was done in our DFT code, another plane-wave PAW code.", "dft": "Plane-wave PAW DFT in VASP 6.6.1, with a cutoff of 500 eV, the Γ point alone, Gaussian smearing of 0.01 eV and a dipole correction. Each gas is one molecule in a box, at the same cutoff. The PAW datasets are VASP's Al, C_GW_new, H_GW, N_GW_new and Ta_sv_GW, whose projectors are applied in real space on slabs. Structures were converged on r²SCAN+rVV10's own forces, to 0.03 eV/Å unless a doubt says otherwise, by our optimiser, in which a learned potential only chooses the next point. Each energy is then a single point from a fresh start, with its total moment held at a whole number. Where a closed shell on a slab had orbitals that polarise easily, or a narrow gap, a start with opposed moments was tried too, and a triplet if that won, if the gap was narrow or, in r²SCAN+rVV10, if one atom had filled and empty levels close together. A molecule with a small gap was tried at other total moments. Other methods began from r²SCAN+rVV10's moments, and on a slab kept an open shell's total. The lowest state is given, and that search can miss a lower one. The values in HSE06-D3(BJ), rev-vdW-DF2 and RPBE are such single points on r²SCAN+rVV10's structures, and not those methods' own minima or saddles. RPBE has no dispersion term, so can put a state that dispersion binds, as it does a large adsorbed molecule, far too high. Short launches in RPBE start each run, seed its spins, and print the charges of r²SCAN+rVV10's orbitals, which they then hold still. Their energies and forces, of which VASP can warn, aren't used.", "search": "Paths were searched with the potential PET-MAD (PET-MAD-S 1.6, learned from r²SCAN without spin), with D3(BJ) added. From 28 choices of reacting atoms it relaxed 211 poses with the bonds half made, tried to climb from 32 of them to saddles, and drove the bonds from 20 other starts, and found 39 paths, repeats included. The choices were of these sorts: at an NH₂ bonded to one Al, with that group's own hydrogen; at an NH bonded to three Al, with that group's own hydrogen; at an NH₂ bonded to one Al, with the proton of a neighbour, an NH₂ bonded to one Al; at an NH bonded to three Al, with the proton of a neighbour, an NH₂ bonded to one Al; at an NH₂ bonded to one Al, with the proton of a neighbour, an NH bonded to three Al; at an NH bonded to three Al, with the proton of a neighbour, an NH bonded to three Al; at an NH bonded to three Al, with that group's own hydrogen, from a start that also touches an NH₂ bonded to one Al; at an NH₂ bonded to one Al, with that group's own hydrogen, from a start that also touches an NH bonded to three Al; and 2 more. A second learned potential made 178 further searches for saddles and relaxed 200 poses of the adsorbed gas. 4 of the lowest paths were then tried in DFT. The record gives one that runs downhill from the gas if there is one, and otherwise the lowest, preferring those without side reactions. Each saddle has a negative curvature in DFT, and was followed down on both sides. A lower path, or another reaction altogether, may exist. Any barrier between the gas and the path's start wasn't searched for in DFT.", "zero_point_terms": "They are harmonic, from the vibrations of 16 atoms at and around the reacting bonds, with all the others held. Each is for r²SCAN+rVV10's own states, and needn't suit a method whose value is between others. None is given for a value whose free molecule isn't wholly among those atoms. DFT's are from central differences of 0.03 Å, which soften the turning of an X–H, so that a free H₂'s or HF's reads up to about 200i cm⁻¹. "}, "known_errors": ["This sort of step missed our check against measurements. Against 4 measured apparent activation energies, of silanes with silica's OH and of water with Al–CH₃, with zero-point terms added, r²SCAN+rVV10 was off by 0.27 eV on average (31% of their mean size), and too low in 2. On the same structures the error was 0.26 eV (30%) in HSE06-D3(BJ), 0.28 eV (33%) in rev-vdW-DF2, 0.48 eV (56%) in RPBE. Of 5 differences over 0.3 eV between those cases, r²SCAN+rVV10 had the right sign in 3, and was off by 0.45 eV (55%) on average. One reference was measured in supercritical CO₂, and one is our slope through two measured rates. No barrier of a metal precursor, or on a nitride, was checked. As a rough test of energies, one molecule's ligand exchanges in r²SCAN+rVV10 released this share of a whole cycle's measured heat, which includes the film's condensation: 72% for Al₂O₃. These checks, and any counts of repeated searches, are from calculations in our DFT code, another code. On our DFT code's structures for 81 cases, VASP's barriers and energies differed from that code's by a mean 0.016 eV in r²SCAN+rVV10 (1.4% of their mean size), by 0.009 eV or less in HSE06-D3(BJ) and RPBE (under 1%), and by 0.031 eV in rev-vdW-DF2 (3%). In the 38 quickest of 64 cases that were repeated whole, r²SCAN+rVV10's values differed by a median 0.013 eV (1%). But three of those searches ended with another path or site, and had values up to fourfold, or 1.5 eV, apart.", "In 97 random steps of this kind, searched with one potential, a second search with twice the tries found a path more than 0.1 eV lower, or one with no barrier, in 16, where barriers averaged 0.9 eV. Three slower ones hadn't ended, and neither search can find a mechanism that wasn't among its routes.", "In our DFT code, a finer k-mesh moved barriers and reaction energies by under 0.01 eV on average (under 1%), and by 0.17 eV at most.", "Energies are electronic ones, extrapolated to no smearing, with no zero-point, thermal or entropy terms and no spin–orbit coupling. They hold for this slab and coverage, and the slab's size wasn't varied for this case."], "doubts": ["Some of these results are doubtful; see the notes after them."], "reacting_bonds": {"site_and_mechanism": "at an NH₂ bonded to one Al, with that group's own hydrogen, from a start that also touches an NH₂ bonded to one Al (as the search began, since a pair that it drew together doesn't meet on the path)", "bonds_to_form": ["H111–N147", "Ta145–N109"], "bonds_to_break": ["N109–H111"], "pairs_that_the_search_drew_together": ["Ta145–N103"], "bonds_free_to_break_or_stay": ["Ta145–N147"]}, "outcome": "One saddle was found on the path.", "values": [{"quantity": "barrier", "definition": "The energy of the saddle less that of the path's start.", "eV": {"r²SCAN+rVV10": 1.19, "HSE06-D3(BJ)": 1.25, "rev-vdW-DF2": 1.27, "RPBE": 2.44}, "agreement": "The slab's 3 methods with dispersion span 0.08 eV, or 7% of r²SCAN+rVV10's value.", "zero_point_term_to_add_eV": {"r²SCAN+rVV10": -0.12}}, {"quantity": "saddle's energy from the gas", "definition": "The energy of the saddle less that of the reactants apart. It's negative where the saddle lies below the gas's level.", "eV": {"r²SCAN+rVV10": 0.32, "HSE06-D3(BJ)": 0.29, "rev-vdW-DF2": 0.53, "RPBE": 3.18}, "agreement": "The slab's 3 methods with dispersion agree on the sign, and span 0.24 eV, or 75% of r²SCAN+rVV10's value. RPBE, without dispersion, has the same sign as r²SCAN+rVV10."}, {"quantity": "reverse barrier", "definition": "The energy of the saddle less that of the path's end.", "eV": {"r²SCAN+rVV10": 0.77, "HSE06-D3(BJ)": 0.78, "rev-vdW-DF2": 0.69, "RPBE": 0.62}, "agreement": "The slab's 3 methods with dispersion span 0.09 eV, or 12% of r²SCAN+rVV10's value.", "zero_point_term_to_add_eV": {"r²SCAN+rVV10": -0.14}}, {"quantity": "largest rise", "definition": "Each method's own largest rise from one state to a later one, between the reactants and the products, among the states that it calculated. In r²SCAN+rVV10 it's from the path's start to the saddle.", "eV": {"r²SCAN+rVV10": 1.19, "HSE06-D3(BJ)": 1.25, "rev-vdW-DF2": 1.27, "RPBE": 3.18}, "agreement": "The slab's 3 methods with dispersion span 0.08 eV, or 7% of r²SCAN+rVV10's value.", "zero_point_term_to_add_eV": {"r²SCAN+rVV10": -0.12}}, {"quantity": "adsorption energy", "definition": "The energy of the path's start less that of the reactants apart. It's negative where the gas binds, before it reacts. Only places near the reacting sites were searched.", "eV": {"r²SCAN+rVV10": -0.88, "HSE06-D3(BJ)": -0.97, "rev-vdW-DF2": -0.74, "RPBE": 0.73}, "agreement": "The slab's 3 methods with dispersion agree on the sign, and span 0.23 eV, or 26% of r²SCAN+rVV10's value. RPBE, without dispersion, has the opposite sign to r²SCAN+rVV10."}, {"quantity": "reaction energy", "definition": "The energy of the products apart less that of the reactants apart. It's negative where the step releases energy. The surface after was relaxed from this path's end, and may not be in its lowest form.", "eV": {"r²SCAN+rVV10": -0.58, "HSE06-D3(BJ)": -0.82, "rev-vdW-DF2": -0.42, "RPBE": 1.06}, "agreement": "The slab's 3 methods with dispersion agree on the sign, and span 0.40 eV, or 69% of r²SCAN+rVV10's value. RPBE, without dispersion, has the opposite sign to r²SCAN+rVV10."}, {"quantity": "reaction energy to the lowest product found", "definition": "The same equation's energy, to the lowest product of a separate search over sites and conformers, which a learned potential proposed and DFT relaxed. No path to that product was calculated. This case's series take this value. Its route or site, before it relaxed: at an NH₂ bonded to one Al, with the proton of a neighbour, an NH bonded to three Al. In it N94 is bonded to H104, Al75, Al77 and Al88; N103 is bonded to H105, Al87 and Ta145; H104 is bonded to N94; Ta145 is bonded to N103, N165, N174, N147 and N183.", "eV": {"r²SCAN+rVV10": -0.64, "HSE06-D3(BJ)": -0.89, "rev-vdW-DF2": -0.48, "RPBE": 0.99}, "agreement": "The slab's 3 methods with dispersion agree on the sign, and span 0.41 eV, or 64% of r²SCAN+rVV10's value. RPBE, without dispersion, has the opposite sign to r²SCAN+rVV10."}, {"quantity": "reaction energy before anything leaves", "definition": "The energy of the path's end less that of the reactants apart.", "eV": {"r²SCAN+rVV10": -0.45, "HSE06-D3(BJ)": -0.5, "rev-vdW-DF2": -0.17, "RPBE": 2.56}, "agreement": "The slab's 3 methods with dispersion agree on the sign, and span 0.33 eV, or 73% of r²SCAN+rVV10's value. RPBE, without dispersion, has the opposite sign to r²SCAN+rVV10."}, {"quantity": "desorption energy of what leaves", "definition": "The energy of the products apart less that of the path's end. It includes the surface's relaxation afterwards, and no barrier to it was searched for.", "eV": {"r²SCAN+rVV10": -0.12, "HSE06-D3(BJ)": -0.32, "rev-vdW-DF2": -0.25, "RPBE": -1.5}, "agreement": "The slab's 3 methods with dispersion agree on the sign, and span 0.20 eV, or 167% of r²SCAN+rVV10's value. RPBE, without dispersion, has the same sign as r²SCAN+rVV10."}], "rate_constants": {"about": "log₁₀ of rates in s⁻¹ over one saddle at one site, by harmonic transition-state theory. Each takes its method's energies, and r²SCAN+rVV10's quantum vibrations of the atoms that the zero-point terms cover, with those under 50 cm⁻¹ raised to that. The spread is that of the methods with dispersion. It isn't the whole error, since tunnelling, other paths, anharmonic motion and the other atoms' entropy are left out. None is given where a barrier is too low for the theory, or from a molecule that the method binds by under 3kT. They haven't been checked against measurements, and aren't rates of growth or etching.", "tables": [{"of": "From the path's start over the saddle. The molecule can desorb instead, so this doesn't rank gases by how readily they react.", "rates": [{"celsius": 100, "log10_per_second": {"r²SCAN+rVV10": -2.0, "HSE06-D3(BJ)": -2.8, "rev-vdW-DF2": -3.0, "RPBE": null}, "spread_in_decades": 1.0}, {"celsius": 200, "log10_per_second": {"r²SCAN+rVV10": 1.1, "HSE06-D3(BJ)": 0.5, "rev-vdW-DF2": 0.3, "RPBE": null}, "spread_in_decades": 0.8}, {"celsius": 300, "log10_per_second": {"r²SCAN+rVV10": 3.1, "HSE06-D3(BJ)": 2.6, "rev-vdW-DF2": 2.4, "RPBE": null}, "spread_in_decades": 0.7}, {"celsius": 400, "log10_per_second": {"r²SCAN+rVV10": 4.5, "HSE06-D3(BJ)": 4.1, "rev-vdW-DF2": 4.0, "RPBE": null}, "spread_in_decades": 0.5}]}]}, "notes": ["HSE06-D3(BJ)'s exact exchange is on VASP's coarser grid (PRECFOCK = Fast). "], "states": {"about": "All of these are r²SCAN+rVV10's, unless a key names another method. An atom's number is its place in the cell, and a bonded neighbour is any atom within about 1.3 times the sum of the covalent radii, which at a saddle can be a mere contact. Energies count from the surface before the step, with any arriving gas far away. An imaginary wavenumber is from DFT's curvature along a direction that the optimiser's model gave, so its size is roughly a lower limit. Stiff vibrations are the harmonic ones above 1300 cm⁻¹, of the atoms around the reacting bonds alone. A slab's gap and edges are those of the whole thin slab at its k-points, surface states and underside included, so they aren't the material's own. Where a molecule has no bound empty level, its LUMO is a state of its box. The dipole is the whole cell's, and is positive where its positive end is on top. Bader's charges are from VASP's smooth valence density, in basins that critic2 found, and in tests lay up to 0.23 e from those of our DFT code (about 6% of Si's, and 10% of H's). ", "in_order": [{"state": "the surface before the step", "is": "a minimum", "lengths_Å": {"N109–H111": 1.01}, "stiff_vibrations_per_cm": [1561, 1580, 3447, 3456, 3552, 3555], "bonded_neighbours_Å": {"N103": "H105 1.01, H104 1.02, Al87 1.83", "N109": "H111 1.01, H110 1.02, Al89 1.83", "H111": "N109 1.01"}, "bader_charges_e": {"N103": -1.63, "N109": -1.63, "H111": 0.39}, "gap_eV": {"r²SCAN+rVV10": 4.14, "HSE06-D3(BJ)": 4.89}, "band_edges_from_the_vacuum_eV": {"r²SCAN+rVV10": {"highest_filled": -5.28, "lowest_empty": -1.14}, "HSE06-D3(BJ)": {"highest_filled": -5.95, "lowest_empty": -1.06}}, "dipole_e_Å": 0.0}, {"state": "the arriving gas", "is": "a molecule of TaC₁₀H₃₀N₅", "lengths_Å": {"Ta145–N147": 2.03}, "bonded_neighbours_Å": {"Ta145": "N174 1.99, N147 2.03, N183 2.03, N156 2.04, N165 2.04", "N147": "C148 1.44, C146 1.45, Ta145 2.03"}, "bader_charges_e": {"Ta145": 2.56, "N147": -1.28}, "homo_lumo_gap_eV": {"r²SCAN+rVV10": 3.61, "HSE06-D3(BJ)": 4.43}}, {"state": "the path's start", "is": "a minimum", "energy_eV": -0.88, "lengths_Å": {"H111–N147": 3.03, "Ta145–N109": 4.39, "N109–H111": 1.01, "Ta145–N103": 4.11, "Ta145–N147": 2.05}, "stiff_vibrations_per_cm": [1560, 1579, 3435, 3449, 3553, 3566], "bonded_neighbours_Å": {"N103": "H105 1.01, H104 1.02, Al87 1.83", "N109": "H111 1.01, H110 1.02, Al89 1.82", "H111": "N109 1.01", "Ta145": "N174 1.99, N165 2.03, N156 2.04, N183 2.05, N147 2.05", "N147": "C148 1.45, C146 1.46, Ta145 2.05"}, "bader_charges_e": {"N103": -1.65, "N109": -1.63, "H111": 0.41, "Ta145": 2.58, "N147": -1.25, "sum over the atoms from the gas": 0.01}, "gap_eV": {"r²SCAN+rVV10": 3.24, "HSE06-D3(BJ)": 4.13}, "dipole_e_Å": 0.14}, {"state": "the saddle", "is": "a saddle", "energy_eV": 0.32, "lengths_Å": {"H111–N147": 1.34, "Ta145–N109": 2.42, "N109–H111": 1.33, "Ta145–N103": 3.89, "Ta145–N147": 2.29}, "angles_deg": {"N109–H111–N147": 152, "Ta145–N147–H111": 73, "H111–N109–Ta145": 68, "N147–Ta145–N109": 67}, "imaginary_wavenumber_per_cm": 1347, "stiff_vibrations_per_cm": [1512, 1568, 1638, 3384, 3424, 3574], "bonded_neighbours_Å": {"N103": "H105 1.01, H104 1.02, Al87 1.82", "N109": "H110 1.03, H111 1.33, Al89 1.91, Ta145 2.42", "H111": "N109 1.33, N147 1.34", "Ta145": "N174 2.00, N183 2.04, N156 2.06, N165 2.06, N147 2.29, N109 2.42", "N147": "H111 1.34, C146 1.45, C148 1.46, Ta145 2.29"}, "bader_charges_e": {"N103": -1.62, "N109": -1.7, "H111": 0.45, "Ta145": 2.64, "N147": -1.26}, "gap_eV": {"r²SCAN+rVV10": 2.82, "HSE06-D3(BJ)": 3.73}, "dipole_e_Å": 0.08}, {"state": "the path's end", "is": "a minimum", "energy_eV": -0.45, "lengths_Å": {"H111–N147": 1.02, "Ta145–N109": 2.15, "N109–H111": 2.49, "Ta145–N103": 3.85, "Ta145–N147": 2.61}, "stiff_vibrations_per_cm": [1451, 1566, 3364, 3389, 3431, 3561], "bonded_neighbours_Å": {"N103": "H105 1.01, H104 1.02, Al87 1.82", "N109": "H110 1.03, Al89 1.88, Ta145 2.15", "H111": "N147 1.02", "Ta145": "N183 2.03, N174 2.05, N156 2.06, N165 2.08, N109 2.15, N147 2.61", "N147": "H111 1.02, C148 1.47, C146 1.47, Ta145 2.61"}, "bader_charges_e": {"N103": -1.62, "N109": -1.74, "H111": 0.45, "Ta145": 2.65, "N147": -1.19}, "gap_eV": {"r²SCAN+rVV10": 2.97, "HSE06-D3(BJ)": 3.88}, "dipole_e_Å": 0.03}, {"state": "the surface after the step", "is": "a minimum", "lengths_Å": {"Ta145–N109": 1.99, "Ta145–N103": 3.84}, "stiff_vibrations_per_cm": [1531, 3258, 3486, 3551], "bonded_neighbours_Å": {"N103": "H105 1.01, H104 1.01, Al87 1.82", "N109": "H110 1.03, Al89 1.87, Ta145 1.99", "Ta145": "N109 1.99, N174 2.02, N183 2.03, N156 2.04, N165 2.06"}, "bader_charges_e": {"N103": -1.62, "N109": -1.71, "Ta145": 2.57}, "gap_eV": {"r²SCAN+rVV10": 3.41, "HSE06-D3(BJ)": 4.09}, "band_edges_from_the_vacuum_eV": {"r²SCAN+rVV10": {"highest_filled": -4.59, "lowest_empty": -1.18}, "HSE06-D3(BJ)": {"highest_filled": -5.19, "lowest_empty": -1.1}}, "dipole_e_Å": -0.05}, {"state": "the leaving gas", "is": "a molecule of C₂H₇N", "lengths_Å": {"H111–N147": 1.01}, "stiff_vibrations_per_cm": [1473, 3491], "bonded_neighbours_Å": {"H111": "N147 1.01", "N147": "H111 1.01, C146 1.45, C148 1.45"}, "bader_charges_e": {"H111": 0.4, "N147": -1.14}, "homo_lumo_gap_eV": {"r²SCAN+rVV10": 5.13, "HSE06-D3(BJ)": 5.61}}]}, "structures": {"about": "Positions in Å of the reacting groups and the atoms that hold them, with the vacuum along +z. The slab is periodic in its plane, so two bonded atoms may be printed a cell apart. The minima and saddles are r²SCAN+rVV10's.", "the path's start": "Al87 0.62 8.75 17.54; Al89 3.35 10.23 17.52; N103 1.08 8.20 19.23; H104 2.05 8.37 19.47; H105 0.53 8.40 20.05; N109 3.73 9.74 19.23; H110 4.69 9.92 19.53; H111 3.13 9.96 20.01; Ta145 1.93 8.98 23.17; C146 1.56 12.00 23.25; N147 2.45 10.94 22.80; C148 3.57 11.54 22.12; H149 1.20 12.61 22.41; H150 0.69 11.59 23.78; H151 2.09 12.68 23.94; H152 4.24 10.78 21.72; H153 4.15 12.20 22.79; H154 3.23 12.17 21.28; C155 -1.10 8.92 23.18; N156 0.07 9.42 22.47; C157 -0.34 10.31 21.41; H158 -1.66 9.75 23.64; H159 -0.81 8.22 23.96; H160 -1.80 8.40 22.50; H161 0.52 10.73 20.88; H162 -0.94 11.15 21.80; H163 -0.98 9.80 20.66; C164 4.27 7.52 21.63; N165 3.83 8.47 22.63; C166 4.97 9.00 23.35; H167 3.41 7.09 21.10; H168 4.83 6.70 22.10; H169 4.93 7.99 20.88; H170 5.49 8.19 23.89; H171 4.66 9.75 24.08; H172 5.71 9.47 22.68; C173 2.48 10.11 25.96; N174 1.88 9.06 25.15; C175 1.24 8.08 26.01; H176 2.95 10.86 25.33; H177 3.25 9.69 26.63; H178 1.73 10.61 26.59; H179 0.44 8.55 26.61; H180 0.79 7.28 25.41; H181 1.96 7.63 26.71; C182 2.28 5.98 23.53; N183 1.44 7.00 22.92; C184 0.41 6.35 22.14; H185 3.09 6.43 24.11; H186 1.69 5.34 24.20; H187 2.72 5.32 22.77; H188 0.85 5.72 21.35; H189 -0.22 5.69 22.77; H190 -0.23 7.09 21.66", "the saddle": "Al87 0.61 8.75 17.52; Al89 3.34 10.24 17.69; N103 1.03 8.15 19.18; H104 1.92 8.48 19.54; H105 0.37 8.29 19.94; N109 3.70 9.97 19.54; H110 4.66 9.61 19.49; H111 4.00 11.03 20.29; Ta145 3.46 9.49 21.90; C146 3.17 12.77 21.43; N147 4.10 11.65 21.47; C148 5.37 12.17 21.96; H149 3.62 13.62 20.91; H150 2.26 12.50 20.90; H151 2.88 13.12 22.43; H152 6.15 11.41 21.94; H153 5.28 12.51 23.01; H154 5.70 13.03 21.37; C155 0.65 9.86 23.09; N156 1.48 10.06 21.91; C157 0.67 10.74 20.93; H158 0.32 10.82 23.51; H159 1.19 9.31 23.87; H160 -0.26 9.29 22.85; H161 1.22 10.90 20.00; H162 0.33 11.72 21.31; H163 -0.24 10.17 20.68; C164 6.07 8.17 20.86; N165 5.46 8.97 21.90; C166 6.47 9.25 22.90; H167 5.31 7.73 20.20; H168 6.63 7.32 21.29; H169 6.76 8.76 20.24; H170 6.83 8.32 23.36; H171 6.07 9.90 23.68; H172 7.36 9.74 22.46; C173 3.34 11.07 24.54; N174 3.60 9.82 23.87; C175 3.88 8.78 24.84; H176 3.00 11.83 23.84; H177 4.24 11.45 25.06; H178 2.56 10.95 25.31; H179 2.99 8.55 25.44; H180 4.21 7.87 24.35; H181 4.67 9.10 25.54; C182 3.92 6.41 22.27; N183 3.01 7.51 22.02; C184 1.67 6.94 21.98; H185 4.94 6.76 22.45; H186 3.60 5.84 23.16; H187 3.93 5.69 21.43; H188 1.57 6.22 21.15; H189 1.46 6.39 22.92; H190 0.91 7.71 21.85", "the path's end": "Al87 0.61 8.75 17.51; Al89 3.34 10.22 17.69; N103 1.01 8.16 19.18; H104 1.93 8.44 19.52; H105 0.37 8.35 19.94; N109 3.71 9.86 19.49; H110 4.74 9.86 19.42; H111 4.31 12.05 20.51; Ta145 3.65 9.56 21.62; C146 3.20 13.14 21.80; N147 4.21 12.11 21.52; C148 5.49 12.58 22.07; H149 3.49 14.09 21.33; H150 2.23 12.84 21.42; H151 3.14 13.31 22.87; H152 6.31 11.93 21.77; H153 5.43 12.59 23.16; H154 5.71 13.60 21.73; C155 0.81 9.83 22.88; N156 1.66 10.11 21.74; C157 0.88 10.89 20.80; H158 0.43 10.76 23.34; H159 1.35 9.26 23.64; H160 -0.07 9.25 22.58; H161 1.46 11.14 19.91; H162 0.52 11.82 21.26; H163 -0.03 10.35 20.48; C164 6.46 8.46 20.79; N165 5.70 9.27 21.72; C166 6.62 9.66 22.78; H167 5.84 8.08 19.97; H168 6.89 7.58 21.30; H169 7.30 9.03 20.36; H170 7.04 8.77 23.28; H171 6.12 10.28 23.52; H172 7.48 10.22 22.37; C173 3.22 11.03 24.39; N174 3.72 9.90 23.64; C175 4.19 8.89 24.57; H176 2.61 11.68 23.76; H177 4.04 11.64 24.83; H178 2.60 10.70 25.24; H179 3.35 8.42 25.11; H180 4.74 8.10 24.06; H181 4.86 9.32 25.33; C182 4.24 6.53 22.15; N183 3.29 7.58 21.84; C184 1.97 6.97 21.92; H185 5.27 6.90 22.16; H186 4.04 6.10 23.14; H187 4.16 5.70 21.43; H188 1.86 6.17 21.17; H189 1.82 6.51 22.91; H190 1.18 7.69 21.75"}, "notes_on_the_results": {"doubts": ["The products apart lie below the path's end, so the surface or the molecule has rearranged, and the desorption energy is no plain binding energy.", "In the saddle the molecule comes within 2.6 Å of its periodic image, so the values are those of a crowded layer."]}, "run_times": ["search for the step's paths with the learned potential PET-MAD and D3(BJ) (190 atoms): 13,274 s on 16 vCPUs (AMD EPYC).", "first guesses at the step's saddles with the learned potential PET-MAD and D3(BJ) (190 atoms): 1,267 s on 16 vCPUs (AMD EPYC).", "searches for saddles and their ends with a learned potential, and not DFT, 3 runs (190 atoms): 34 to 239 s each on one shared H100.", "turning groups about their bonds, with no energies: 6 s on 4 vCPUs (AMD EPYC).", "relaxations with a learned potential, and not DFT, 2 runs (180 to 190 atoms): 49 to 102 s each on one shared H100.", "checks of the proposed structures with the learned potential PET-MAD and D3(BJ), 2 runs (190 atoms): 129 to 583 s each on 8 vCPUs (AMD EPYC, Intel Xeon).", "r²SCAN+rVV10 relaxation in VASP, with the learned potential PET-MAD choosing the steps, 10 runs (144 to 190 atoms): 262 to 1,762 s each on 32 vCPUs (AMD EPYC, Intel Xeon).", "r²SCAN+rVV10 single point in VASP, after a rough start in RPBE, 13 runs (144 to 190 atoms): 271 to 815 s each on 32 vCPUs (AMD EPYC, Intel Xeon).", "r²SCAN+rVV10 relaxation of a molecule in VASP, with the learned potential PET-MAD choosing the steps, 3 runs (10 to 46 atoms): 110 to 4,478 s each on 8 vCPUs (AMD EPYC).", "r²SCAN+rVV10 single point of a molecule in VASP, after a rough start in RPBE, 3 runs (10 to 46 atoms): 102 to 8,019 s each on 8 vCPUs (AMD EPYC).", "r²SCAN+rVV10 search for saddles and their ends in VASP, with the learned potential PET-MAD choosing the steps (190 atoms): 30,505 s on 32 vCPUs (AMD EPYC).", "search for the lowest product with the learned potential PET-MAD and D3(BJ) (190 atoms): 1,054 s on 16 vCPUs (Intel Xeon).", "relaxations with the learned potential PET-MAD and D3(BJ) (180 atoms): 583 s on 16 vCPUs (AMD EPYC).", "rev-vdW-DF2 single point in VASP, after a rough start in RPBE, 6 runs (144 to 190 atoms): 361 to 1,313 s each on 16 vCPUs (AMD EPYC, Intel Xeon).", "RPBE single point in VASP, after a rough start in RPBE, 6 runs (144 to 190 atoms): 150 to 1,090 s each on 16 vCPUs (AMD EPYC, Intel Xeon).", "HSE06-D3(BJ) single point in VASP, after a rough start in RPBE, 6 runs (144 to 190 atoms): 419 to 3,381 s each on 32 vCPUs (AMD EPYC, Intel Xeon).", "rev-vdW-DF2 single point of a molecule in VASP, after a rough start in RPBE, 2 runs (10 to 46 atoms): 47 to 3,005 s each on 8 vCPUs (AMD EPYC).", "RPBE single point of a molecule in VASP, after a rough start in RPBE, 2 runs (10 to 46 atoms): 26 to 2,698 s each on 8 vCPUs (AMD EPYC, Intel Xeon).", "HSE06-D3(BJ) single point of a molecule in VASP, after a rough start in RPBE, 2 runs (10 to 46 atoms): 59 to 326 s each on 8 vCPUs (AMD EPYC).", "r²SCAN+rVV10 force constants by finite differences in VASP, 5 runs (144 to 190 atoms): 3,417 to 16,023 s each on 32 vCPUs (AMD EPYC, Intel Xeon).", "r²SCAN+rVV10 force constants by finite differences in VASP, 2 runs (10 to 46 atoms): 665 to 4,640 s each on 8 vCPUs (AMD EPYC, Intel Xeon)."]}